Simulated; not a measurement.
{"formula": "RbScO2", "space_group": "P6_3/mmc", "property": "effective masses", "method": {"name": "r²SCAN without spin–orbit coupling or phonons, as the bare bands' conductivity masses, averaged over each edge's carriers at 300 K", "program": "The DFT code and BoltzTraP2 26.3.1", "known_error": "We have no test on bands as narrow as its holes', whose masses depend strongly on the functional, and whose real carriers often hop as small polarons, while in our tests the electrons' masses of 12 semiconductors were 8% off HSE06's."}, "notes": ["A carrier's mass is the harmonic mean over directions.", "The distance to the next band is the least at one k-point, among the states within 0.1 eV of the edge.", "The remaining notes are on the crystal's structure and ground state.", "The gap in r²SCAN is typically 20 to 30% too narrow, by our tests."], "structure": {"cell": {"a": 3.249, "c": 12.786}, "sites": [["Rb", "2c", "1/3", "2/3", 0.25], ["Sc", "2a", 0, 0, 0], ["O", "4f", "1/3", "2/3", 0.584]], "relaxed_in": "r²SCAN", "starting_structure": "a measured one from the Crystallography Open Database"}, "values": {"electron_mass_mₑ": 0.69, "electron_masses_by_direction_mₑ": {"in the ab plane": 0.65, "along c": 0.78}, "electron_density_of_states_mass_mₑ": 1.6, "effective_density_of_conduction_states_at_300_K_per_cm3": 4.9e+19, "conduction_bottom_at": "M", "distance_to_the_next_conduction_band_eV": 0.43, "hole_mass_mₑ": 3.1, "hole_masses_by_direction_mₑ": {"in the ab plane": 3.1, "along c": 3.2}, "hole_density_of_states_mass_mₑ": 10, "effective_density_of_valence_states_at_300_K_per_cm3": 8.3e+20, "valence_top_at": "Γ", "distance_to_the_next_valence_band_eV": 0.0}, "ground_state": {"method": "r²SCAN", "program": "dft", "energy_above_hull_meV_per_atom": 0, "magnetic_order": "none"}, "run_times": {"this_property": ["r²SCAN single point with band energies, 5 runs (8 atoms, 98 k-points): from 8 s (bands at 35 k-points) to 17 s (bands at 228 k-points) on 4 vCPUs (AMD EPYC), summing to 58 s.", "r²SCAN single point with band energies, 2 runs (8 atoms, 98 k-points, bands at 320 k-points): 9 to 10 s each on 16 vCPUs (AMD EPYC).", "BoltzTraP2, band interpolation and Boltzmann transport (8 atoms, 8 bands, 483 irreducible k-points): 65 s on 4 vCPUs (Intel Xeon).", "Together these used 13 vCPU-minutes."]}}